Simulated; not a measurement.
{"formula": "C12H8MnN6O5", "space_group": "P-1", "property": "electric field gradients and quadrupole couplings", "method": {"name": "r²SCAN+rVV10", "program": "dft", "known_error": "In our tests on 74 crystals, none a known magnet or with a U, 83 quadrupole couplings lay typically 10% from the measured ones, but small ones can be far off, and in four salts with nearly degenerate d orbitals Fe's Mössbauer splittings were mostly 1.6 to 3 times too large."}, "notes": ["The gradients are for atoms at rest. Vzz is the tensor's principal value of largest size. A coupling is the size of eQVzz/h, for the isotope's tabulated quadrupole moment Q (Stone, IAEA, INDC(NDS)-0833, 2021). A site's number counts its element's sites in the structure's order.", "The gradients are those of the magnetic state, whose order, uneven filling of the orbitals or slight distortion can give a site a gradient or an asymmetry that the structure's symmetry forbids. Where it makes a site's atoms differ, the largest is given. An NQR line leaves out the hyperfine field of that order, which would split it.", "Our tests had no ²H, and no ¹⁴N in a molecule. Where water or a CH₃, NH₃ or NH₄ group turns, a measured coupling is an average, and can be far smaller.", "The remaining notes are on the crystal's structure and ground state.", "Without a U, the gap in r²SCAN+rVV10 of a compound with moments on an open d shell can be several times too narrow.", "r²SCAN+rVV10 can choose the wrong magnetic order, or give one to a crystal that really has none."], "caution": "Some of these results are doubtful; see the notes after them.", "structure": {"cell": {"a": 8.728, "b": 9.268, "c": 9.59, "alpha": 108.76, "beta": 109.89, "gamma": 105.22}, "sites": [["Mn", "2i", 0.1215, 0.2981, 0.4875], ["C", "2i", 0.0669, 0.6093, 0.1694], ["C", "2i", 0.1167, 0.4831, 0.9341], ["C", "2i", 0.1306, 0.7067, 0.3525], ["C", "2i", 0.1437, 0.2628, 0.1578], ["C", "2i", 0.182, 0.5913, 0.0999], ["C", "2i", 0.2367, 0.671, 0.7198], ["C", "2i", 0.3205, 0.9466, 0.9438], ["C", "2i", 0.3775, 0.254, 0.3127], ["C", "2i", 0.3789, 0.8414, 0.8574], ["C", "2i", 0.3798, 0.1163, 0.6385], ["C", "2i", 0.4352, 0.1002, 0.0819], ["C", "2i", 0.4901, 0.6193, 0.2465], ["O", "2i", 0.0023, 0.9835, 0.6838], ["O", "2i", 0.0218, 0.7627, 0.3886], ["O", "2i", 0.0766, 0.6534, 0.6683], ["O", "2i", 0.2745, 0.7239, 0.4536], ["O", "2i", 0.286, 0.5554, 0.6765], ["N", "2i", 0.1973, 0.1902, 0.0532], ["N", "2i", 0.2492, 0.3035, 0.3187], ["N", "2i", 0.3492, 0.1871, 0.1547], ["N", "2i", 0.3493, 0.2556, 0.6492], ["N", "2i", 0.3705, 0.6815, 0.1991], ["N", "2i", 0.4516, 0.8516, 0.2725], ["H", "2i", -0.0053, 0.0712, 0.6488], ["H", "2i", 0.0274, 0.2892, 0.1194], ["H", "2i", 0.0673, 0.0456, 0.8047], ["H", "2i", 0.208, 0.4719, 0.8821], ["H", "2i", 0.1785, 0.9034, 0.9035], ["H", "2i", 0.276, -0.0096, 0.568], ["H", "2i", 0.4588, 0.4879, 0.2061], ["H", "2i", 0.4895, 0.2633, 0.4147]], "relaxed_in": "r²SCAN+rVV10", "starting_structure": "a measured one from the Crystallography Open Database"}, "values": {"sites": {"Mn": {"Vzz_1e21_V_per_m2": 1.36, "asymmetry": 0.73, "Vzz_axis": "at 82° to its shortest bond (to O)", "isotope": "55Mn", "quadrupole_coupling_size_MHz": 10.9, "highest_NQR_line_MHz": 3.01}, "C1": {"Vzz_1e21_V_per_m2": 2.73, "asymmetry": 0.16}, "C2": {"Vzz_1e21_V_per_m2": 3.09, "asymmetry": 0.13}, "C3": {"Vzz_1e21_V_per_m2": 3.26, "asymmetry": 0.37}, "C4": {"Vzz_1e21_V_per_m2": -2.24, "asymmetry": 0.63}, "C5": {"Vzz_1e21_V_per_m2": -2.83, "asymmetry": 0.38}, "C6": {"Vzz_1e21_V_per_m2": 3.37, "asymmetry": 0.16}, "C7": {"Vzz_1e21_V_per_m2": 2.99, "asymmetry": 0.17}, "C8": {"Vzz_1e21_V_per_m2": -3.15, "asymmetry": 0.34}, "C9": {"Vzz_1e21_V_per_m2": 2.43, "asymmetry": 0.31}, "C10": {"Vzz_1e21_V_per_m2": -2.66, "asymmetry": 0.47}, "C11": {"Vzz_1e21_V_per_m2": -2.9, "asymmetry": 0.49}, "C12": {"Vzz_1e21_V_per_m2": -2.33, "asymmetry": 0.28}, "O1": {"Vzz_1e21_V_per_m2": -14.8, "asymmetry": 0.63, "isotope": "17O", "quadrupole_coupling_size_MHz": 9.19, "highest_NQR_line_MHz": 2.59}, "O2": {"Vzz_1e21_V_per_m2": -13.3, "asymmetry": 0.71, "isotope": "17O", "quadrupole_coupling_size_MHz": 8.23, "highest_NQR_line_MHz": 2.28}, "O3": {"Vzz_1e21_V_per_m2": -13.9, "asymmetry": 0.59, "isotope": "17O", "quadrupole_coupling_size_MHz": 8.59, "highest_NQR_line_MHz": 2.43}, "O4": {"Vzz_1e21_V_per_m2": -14.3, "asymmetry": 0.16, "isotope": "17O", "quadrupole_coupling_size_MHz": 8.88, "highest_NQR_line_MHz": 2.65}, "O5": {"Vzz_1e21_V_per_m2": -12.1, "asymmetry": 0.69, "isotope": "17O", "quadrupole_coupling_size_MHz": 7.52, "highest_NQR_line_MHz": 2.09}, "N1": {"Vzz_1e21_V_per_m2": -8.41, "asymmetry": 0.95, "isotope": "14N", "quadrupole_coupling_size_MHz": 4.16, "highest_NQR_line_MHz": 4.11}, "N2": {"Vzz_1e21_V_per_m2": -6.43, "asymmetry": 0.25, "isotope": "14N", "quadrupole_coupling_size_MHz": 3.18, "highest_NQR_line_MHz": 2.58}, "N3": {"Vzz_1e21_V_per_m2": -6.39, "asymmetry": 0.61, "isotope": "14N", "quadrupole_coupling_size_MHz": 3.16, "highest_NQR_line_MHz": 2.85}, "N4": {"Vzz_1e21_V_per_m2": -6.19, "asymmetry": 0.23, "isotope": "14N", "quadrupole_coupling_size_MHz": 3.06, "highest_NQR_line_MHz": 2.47}, "N5": {"Vzz_1e21_V_per_m2": -6.55, "asymmetry": 0.47, "isotope": "14N", "quadrupole_coupling_size_MHz": 3.24, "highest_NQR_line_MHz": 2.81}, "N6": {"Vzz_1e21_V_per_m2": -9.29, "asymmetry": 0.78, "isotope": "14N", "quadrupole_coupling_size_MHz": 4.59, "highest_NQR_line_MHz": 4.34}, "H1": {"Vzz_1e21_V_per_m2": 3.36, "asymmetry": 0.14, "isotope": "2H", "quadrupole_coupling_size_MHz": 0.232, "highest_NQR_line_MHz": 0.182}, "H2": {"Vzz_1e21_V_per_m2": 2.89, "asymmetry": 0.05, "isotope": "2H", "quadrupole_coupling_size_MHz": 0.2, "highest_NQR_line_MHz": 0.152}, "H3": {"Vzz_1e21_V_per_m2": 3.74, "asymmetry": 0.14, "isotope": "2H", "quadrupole_coupling_size_MHz": 0.258, "highest_NQR_line_MHz": 0.203}, "H4": {"Vzz_1e21_V_per_m2": 2.8, "asymmetry": 0.05, "isotope": "2H", "quadrupole_coupling_size_MHz": 0.193, "highest_NQR_line_MHz": 0.148}, "H5": {"Vzz_1e21_V_per_m2": 2.95, "asymmetry": 0.05, "isotope": "2H", "quadrupole_coupling_size_MHz": 0.204, "highest_NQR_line_MHz": 0.155}, "H6": {"Vzz_1e21_V_per_m2": 2.83, "asymmetry": 0.07, "isotope": "2H", "quadrupole_coupling_size_MHz": 0.196, "highest_NQR_line_MHz": 0.15}, "H7": {"Vzz_1e21_V_per_m2": 2.93, "asymmetry": 0.06, "isotope": "2H", "quadrupole_coupling_size_MHz": 0.202, "highest_NQR_line_MHz": 0.155}, "H8": {"Vzz_1e21_V_per_m2": 2.57, "asymmetry": 0.09, "isotope": "2H", "quadrupole_coupling_size_MHz": 0.178, "highest_NQR_line_MHz": 0.138}}}, "ground_state": {"method": "r²SCAN+rVV10", "program": "dft", "energy_above_hull_meV_per_atom": 229, "magnetic_order": "antiferromagnetic"}, "notes_on_the_results": {"notes": ["By Löwdin's projections, Mn's d orbitals hold 5.20 electrons, and dxy + dx²−y² − (dxz + dyz)/2 − dz² is 0.00, with z along the axis of Vzz. These counts move charge from anions to cations, so they compare only between sites with like neighbours, and to about 0.03 electron. A positive imbalance makes Vzz more positive, but uneven p orbitals, which aren't counted, often outweigh it.", "Where the asymmetry is near 1, Vzz's sign and axis say little."]}, "run_times": {"this_property": ["r²SCAN+rVV10 single point with electric field gradients (64 atoms, 80 k-points, spin-polarised): 3.6 min on 16 vCPUs (AMD EPYC).", "r²SCAN+rVV10 single point (64 atoms, 80 k-points, spin-polarised): 5.6 min on 16 vCPUs (AMD EPYC).", "Together these used 2.5 vCPU-hours."]}}